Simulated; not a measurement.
{"series": "W adatoms on graphene, under strain", "what_changes": "the biaxial strain", "about": "These values are gathered from the members' own records, and the series may have further members that aren't given here. A pair of members is compared in the methods that have both. The methods disagree on it if two put it in opposite orders, each by more than any stated margin, and it's otherwise too close to tell if one is within that margin. Signs are counted likewise. A percentage is null where the mean size is within the margin. Agreement between methods doesn't show that they're right.", "quantities": [{"quantity": "barrier for hopping, in the easiest direction, in eV", "methods_and_checks": ["Plane-wave PAW in the DFT code. Sites and paths were searched on a learned potential that was corrected to each member's first method, and were converged in every semilocal one, while any hybrid's values are single points. A barrier for hopping is the highest saddle on the lowest route that was found from the adatom's lowest site to a copy of it, less that site's energy. On flat faces, mostly of metals, r²SCAN+rVV10's barriers have a median error of 26% against 87 measurements, which misses our mark of 20%. Only 9 of them weren't on metals."], "members": [{"member": "no strain", "note": "Its own record lists a doubt.", "r²SCAN+rVV10": 0.007, "rev-vdW-DF2": 0.072, "PBEsol": 0.277}, {"member": "1.5% of biaxial tension", "note": "Its own record lists a doubt.", "r²SCAN+rVV10": 0.012, "rev-vdW-DF2": 0.154, "PBEsol": 0.397}, {"member": "3% of biaxial tension", "note": "Its own record lists a doubt.", "r²SCAN+rVV10": 0.028, "rev-vdW-DF2": 0.264, "PBEsol": 0.515}], "agreement": {"margin": 0.02, "all methods": {"on_each_member's_sign": {"agree": 1, "disagree": 0, "too_close_to_tell": 2}, "on_each_pair's_order": {"agree": 1, "disagree": 0, "too_close_to_tell": 2}}, "rev-vdW-DF2 against r²SCAN+rVV10": {"on_each_member's_sign": {"agree": 1, "disagree": 0, "too_close_to_tell": 2}, "on_each_pair's_order": {"agree": 1, "disagree": 0, "too_close_to_tell": 2}, "mean_difference": 0.148, "mean_absolute_difference_as_percent_of_the_mean_size": null, "mean_absolute_difference_in_changes_between_members_as_percent_of_their_mean_size": null}, "PBEsol against r²SCAN+rVV10": {"on_each_member's_sign": {"agree": 1, "disagree": 0, "too_close_to_tell": 2}, "on_each_pair's_order": {"agree": 1, "disagree": 0, "too_close_to_tell": 2}, "mean_difference": 0.381, "mean_absolute_difference_as_percent_of_the_mean_size": null, "mean_absolute_difference_in_changes_between_members_as_percent_of_their_mean_size": null}}}, {"quantity": "adsorption energy, in eV", "methods_and_checks": ["Plane-wave PAW in the DFT code. Sites and paths were searched on a learned potential that was corrected to each member's first method, and were converged in every semilocal one, while any hybrid's values are single points. An adsorption energy is from the clean slab and the free atom, and is negative where the atom binds. Against 26 measured adsorption energies of metal atoms, nearly all on metals, r²SCAN+rVV10's median error is 26% (0.53 eV; always guessing the measured median gives 15%), and it binds too strongly in 21. That misses our mark of 10%."], "members": [{"member": "no strain", "note": "Its own record lists a doubt.", "r²SCAN+rVV10": -0.584, "rev-vdW-DF2": -0.726, "PBEsol": -1.029}, {"member": "1.5% of biaxial tension", "note": "Its own record lists a doubt.", "r²SCAN+rVV10": -0.673, "rev-vdW-DF2": -0.94, "PBEsol": -1.276}, {"member": "3% of biaxial tension", "note": "Its own record lists a doubt.", "r²SCAN+rVV10": -0.776, "rev-vdW-DF2": -1.181, "PBEsol": -1.525}], "agreement": {"margin": 0.02, "all methods": {"on_each_member's_sign": {"agree": 3, "disagree": 0}, "on_each_pair's_order": {"agree": 3, "disagree": 0}}, "rev-vdW-DF2 against r²SCAN+rVV10": {"on_each_member's_sign": {"agree": 3, "disagree": 0}, "on_each_pair's_order": {"agree": 3, "disagree": 0}, "mean_difference": -0.271, "mean_absolute_difference_as_percent_of_the_mean_size": 40.0, "mean_absolute_difference_in_changes_between_members_as_percent_of_their_mean_size": 137.0}, "PBEsol against r²SCAN+rVV10": {"on_each_member's_sign": {"agree": 3, "disagree": 0}, "on_each_pair's_order": {"agree": 3, "disagree": 0}, "mean_difference": -0.599, "mean_absolute_difference_as_percent_of_the_mean_size": 88.4, "mean_absolute_difference_in_changes_between_members_as_percent_of_their_mean_size": 158.3}}}]}